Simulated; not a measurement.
{"formula": "Mg3Al2Si3O12", "space_group": "Ia-3d", "property": "the elastic constants, and the bulk, shear and Young's moduli", "method": {"name": "small strains, starting from the crystal as relaxed in vdW-DF3-opt2", "program": "VASP 6.6.1", "run_in": "vdW-DF3-opt2", "as_run": ["VASP strained the relaxed crystal, in vdW-DF3-opt2."], "in_general": "The cell is strained slightly along each independent direction, its atoms are relaxed, and the elastic constants are read from the stresses, in the ground state's own method and magnetic order. The moduli are Hill's means for a dense polycrystal at 0 K. They say how a perfect crystal gives at first, and nothing of when it yields or breaks. Our DFT code, VASP or ABINIT gives the forces and stresses, and our own scripts fit the constants to them. Outside our DFT code they also relax the atoms, and they correct VASP's stress for its cutoff."}, "notes": ["VASP strained the relaxed crystal, in vdW-DF3-opt2."], "values": {"bulk_modulus_in_GPa": 165, "shear_modulus_in_GPa": 88, "Young's_modulus_in_GPa": 224}, "structure": {"cell": {"a": 11.496}, "sites": [["Mg", "24c", 0.125, 0, 0.25], ["Al", "16a", 0, 0, 0], ["Si", "24d", 0.375, 0, 0.25], ["O", "96h", 0.0326, 0.5513, 0.3468]], "relaxed_in": "vdW-DF3-opt2", "starting_structure": "a measured one from the Crystallography Open Database"}, "notes_on_the_results": {"notes": ["Elastic constants in GPa (atoms relaxed under strains of about 1%): C₁₁ = 285, C₁₂ = 105, C₄₄ = 86.8.", "A polycrystal, by Hill's mean: bulk modulus 165 GPa, shear modulus 88.0 GPa, Young's modulus 224 GPa, Poisson's ratio 0.27."]}, "run_times": {"this_calculation": ["The learned potential PET-OMat, finite-difference Hessian to precondition DFT's relaxation, 3 runs (80 atoms): 15 to 31 s each on 4 vCPUs (AMD EPYC), summing to 76 s.", "VASP, vdW-DF3-opt2 relaxation in a fixed cell for the elastic constants, 3 runs (80 atoms, 3×3×3 k-mesh): from 6.2 min (2 steps) to 42 min (3 steps) on 32 vCPUs (Intel Xeon), summing to 74 min.", "Together these used 40 vCPU-hours."]}}